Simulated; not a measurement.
{"formula": "BaCaMgAs2", "space_group": "Cmc2_1", "property": "relaxed structure and formation energy", "method": {"name": "r²SCAN+rVV10", "program": "dft", "known_error": "On compounds with a large volume per atom in our tests, it missed measured formation enthalpies by 0.06 eV per atom and volumes by 1.7% on average. Its competing phases and elements may have used any of our builds. Put on one zero, their energies agreed within 0.13 meV per atom in nine of ten, but about one magnetic run in fifty ended in another state."}, "notes": ["A learned potential took the relaxation's first steps, and DFT finished it. No distortion of lower symmetry was looked for, except any that an order of spins or orbitals brings, so the crystal may be unstable against one.", "The hull is built from a list of measured and predicted phases of these elements, in the same method. Most of those were relaxed by a learned potential and then loosely by DFT, which in a few left the potential's cell as it was.", "A label such as As1 counts that element's sites, in the structure's order.", "The formation energy is relative to bcc Ba, fcc Ca, hcp Mg and grey As.", "Our list of phases has no other structure of this formula, so none was compared."], "caution": "Some of these results are doubtful; see the notes after them.", "values": {"formation_energy_eV_per_atom": -1.319, "energy_above_hull_meV_per_atom": 0, "cohesive_energy_eV_per_atom": 3.79, "band_gap_eV": 0.97, "gap_is_direct": false, "least_direct_gap_eV": 1.2, "density_g_per_cm3": 4.18, "volume_Å3_per_atom": 27.95, "magnetic_order": "none", "dimensions_of_bonding": 3, "is_polar": true, "nearest_neighbours_Å": {"Mg–As": 2.64, "Ca–As": 2.96, "Ba–As": 3.32}, "neighbours": {"Ba": "6 As (2 at 3.32, 3 at 3.38 and 1 at 3.82 Å), 1 Ca at 3.70 Å and 1 Mg at 3.80 Å [BaAs₆ octahedron, uneven bonds, angles 82 to 102°]", "Ca": "5 As (1 at 2.96, 2 at 3.03 and 2 at 3.08 Å) [CaAs₅ square pyramid; 1 more As at 3.83 Å]", "Mg": "4 As (2 at 2.64, 1 at 2.75 and 1 at 2.76 Å) [MgAs₄ tetrahedron, angles 94 to 115°]", "As1": "2 Mg at 2.64 Å (115° apart), 1 Ca at 2.96 Å and 4 Ba (2 at 3.32, 1 at 3.38 and 1 at 3.82 Å)", "As2": "2 Mg at 2.75 and 2.76 Å, 4 Ca (2 at 3.03 and 2 at 3.08 Å) and 2 Ba at 3.38 Å"}, "shortest_distances_of_other_pairs_Å": {"Ca–Mg": 3.28, "Ca–Ca": 3.66}, "lowest_mixture_of_other_formulas": [{"formula": "BaCa2As2", "space_group": "P-3m1", "share_of_atoms": 0.5, "formation_energy_eV_per_atom": -1.415, "structure_is_by_analogy": true}, {"formula": "BaMg2As2", "space_group": "P-3m1", "share_of_atoms": 0.5, "formation_energy_eV_per_atom": -1.154, "structure_is_from": "the Materials Project"}], "energy_above_that_mixture_meV_per_atom": -34}, "structure": {"cell": {"a": 4.451, "b": 17.702, "c": 7.095}, "sites": [["Ba", "4a", 0, 0.1983, 0], ["Ca", "4a", 0, 0.0257, 0.2939], ["Mg", "4a", 0, 0.4071, 0.127], ["As", "4a", 0, 0.1631, 0.5312], ["As", "4a", 0, 0.4455, 0.5034]], "relaxed_in": "r²SCAN+rVV10", "before_relaxation": {"source": "a calculated one from the Open Quantum Materials Database", "space_group": "Cmc2_1", "cell": {"a": 4.491, "b": 17.822, "c": 7.179}, "sites": [["Ba", "4a", 0, 0.1986, 0], ["Ca", "4a", 0, 0.0252, 0.3016], ["Mg", "4a", 0, 0.4073, 0.133], ["As", "4a", 0, 0.1632, 0.5363], ["As", "4a", 0, 0.4452, 0.5108]]}}, "notes_on_the_results": {"notes": ["Through its 6 As, Ba shares a face with 1 Ca, edges with 6 Ba, 1 Ca and 3 Mg, and corners with 2 Ba (Ba–As–Ba 160°), 7 Ca and 6 Mg. Through its 5 As, Ca shares a face with 1 Ba, edges with 1 Ba, 4 Ca and 4 Mg, and corners with 7 Ba, 4 Ca (Ca–As–Ca 142°) and 2 Mg. Through its 4 As, Mg shares edges with 3 Ba and 4 Ca, and corners with 6 Ba, 2 Ca and 4 Mg (Mg–As–Mg 115 to 123°).", "The relaxed crystal is itself among the listed phases, one from OQMD.", "No moments survive from a start with parallel spins.", "The band gap is indirect, from Γ to the zone-boundary point k = (0, 1, 0). The least direct gap lies at the zone-boundary point k = (0, 1, 0). Here k is in the reciprocal axes of the conventional cell.", "At its size, the gap in r²SCAN+rVV10 is typically 20 to 40% too narrow, by our tests, and can be under half the real one."]}, "run_times": {"relaxation_and_ground_state": ["The learned potential PET-MAD, first guess at the structure, which DFT may not use (10 atoms): 11 s on 4 vCPUs (AMD EPYC).", "r²SCAN+rVV10 single point, 2 runs (10 atoms): 19 s (36 k-points, spin-polarised) and 19 s (160 k-points) on 4 vCPUs (AMD EPYC).", "r²SCAN+rVV10 relaxation (10 atoms, 80 k-points, 5 steps): 11 s on 16 vCPUs (AMD EPYC).", "r²SCAN+rVV10 single point with band energies (10 atoms, 120 k-points, bands at 83 k-points): 13 s on 16 vCPUs (AMD EPYC).", "r²SCAN+rVV10 single point with band energies (10 atoms, 120 k-points, bands at 8 k-points): 19 s on 4 vCPUs (AMD EPYC).", "Together these used 11 vCPU-minutes."]}}